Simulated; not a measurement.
{"step": "Ru(Me-amd)2(CO)2* → Ru(Me-amd)2(CO)* + CO*", "covered_by": "H*, 20 in the cell, or 11.8 a nm²", "abbreviations": {"Me-amd": "N,N'-dimethylacetamidinate, C4H9N2"}, "face": "Ru(10-15)", "about": "Part of a network of reactions for the thermal atomic layer deposition of Ru on itself. The slab was cut from the crystal at rev-vdW-DF2's lattice (a = 2.711, c = 4.276 Å), and is 7.2 Å thick, with its lowest 50% of atoms held. It has narrow (0001) terraces, between steps of both close-packed sorts. In rev-vdW-DF2's tests of this slab with Cl, CO and an adatom, a finer k-mesh than the energies' moved an energy of adsorption by up to 0.01 eV (0.6%), a wider cell (where the site was the same) by 0.01 eV (0.6%), and more held layers by 0.13 eV (7.0%), where the percentages are of those energies' mean size.", "method": "Plane-wave PAW DFT in our DFT code. rev-vdW-DF2 made the structures and vibrations, from starts that learned potentials proposed, and r²SCAN+rVV10, optB88-vdW and RPBE are single points on those structures. optB88-vdW is close kin to rev-vdW-DF2, so their agreement shows little. RPBE has no dispersion, so it binds large fragments too weakly, to the slab and to each other. A star marks what is adsorbed. Energies are electronic, with no zero-point energy unless they say so. PET-MAD ran with D3 dispersion. The slab is Ru100, with its lowest 50 atoms held, in a cell of 1.69 nm² by 25 Å, with a dipole correction. Its k-mesh is 2×2 shifted for structures and 2×2 shifted for energies, which are extrapolated from a Gaussian smearing of 0.2 eV. Each energy had a search for lower electronic states. rev-vdW-DF2's also tested for a magnet, and the other methods have spin only where it found one. In a bond or a structure the slab's atoms are marked (s) and the layer's (l), and z is from the slab's highest atom under the layer alone. Atoms count as bonded within 1.22 times the sum of their covalent radii plus 0.1 Å, and hollows of different stacking aren't told apart. Wavenumbers are with the slab held still, so by the reduced mass the stretch of a bond to one of its atoms is too low, by up to about half where that atom is much the lighter. The layer is held still too, so the stretch of a heavy atom's bond to one of its light atoms can be several times too low. The layer's copies are spectators, and whatever the equation names is added to them. Every structure has that same count, which stay whole on the slab but are arranged anew, and its energy is taken against the layer alone, as its own search arranged it, which needn't be the lowest way. What is added can squeeze the spectators into the rest of a small cell, which can cost more than on a wide face at this coverage. Only a metal atom that is added, bare or in a complex, may bond to spectators, and not if one of its ligands is their like. Any other bond to one counts as another species, and so as another step. Whether such a layer would form, or last at a process's temperature, isn't tested here. Each reactant and product is at its lowest found, in a cell of its own with the whole layer. But Ru(Me-amd)2(CO)2* was sought by landing the free molecule, so a lower form may lie behind a barrier. A path may pass through such a form, and the values still count from the given one.", "the_layer_alone_in_rev-vdW-DF2": {"copies_by_their_bonds": {"H to 3 Ru": 10, "H to 2 Ru": 10}}, "search": "The learned potential PET-MAD began 18 scans and 40 guesses with the bonds half made, tried tops in 112 further arrangements of the spectators, and refined the lowest. DFT tried 3 of its lowest paths, and a lower one may exist. Moves between sites, of the spectators too, are taken to be faster than the step.", "known_errors": ["Against 15 barriers of small molecules on Ru, Rh, Ir and NiAl, derived from measurements (three are those of functionals that match molecular beams, one of them RPBE), the mean absolute error was 0.41 eV (46% of the mean size) in rev-vdW-DF2, 0.50 (55%) in r²SCAN+rVV10, 0.35 (39%) in optB88-vdW and 0.16 (18%) in RPBE. On average rev-vdW-DF2 put the 7 from the gas 0.56 eV (77%) too low, the 5 splittings on the surface 0.29 eV (31%) too low and the 3 recombinations 0.28 eV (22%) too high. In rev-vdW-DF2, 29 differences between them of over 0.2 eV (0.87 on average) were 58% off, and 86% had the right sign. So rev-vdW-DF2 missed our pass mark (0.2 eV and 25%, with differences under 50% off and 85% right in sign). RPBE met it. Trends between faces are barely tested. No measured case had a halogen, a precursor or a large ligand, or was on Mo or a silicide.", "In all 26 whole reactions that were checked against tabulated enthalpies (of metal halides, carbonyls and RuO₄), all four methods put the way from the gaseous precursor to the film too far uphill, by a mean 1.6 to 1.9 eV a molecule (47% to 57% of the mean size). Their spread doesn't show this error, and how it's shared among the steps is unknown.", "That check is of clean faces. Among spectators only two values were checked, water's binding among O on Ru and CO's barrier to burning among O on Rh (with 0.44 of a layer, against the measured 0.5), and the mean absolute error was 0.18 eV (20% of the mean size) in rev-vdW-DF2, 0.33 (37%) in r²SCAN+rVV10, 0.18 (21%) in optB88-vdW and 0.27 (30%) in RPBE. These are too few for a pass.", "A lower arrangement may exist. A fragment that is no step's reactant has seldom had such a start.", "Of 161 random states and tops on covered faces, a search twice as long from another seed found one lower by over 0.1 eV for 29 (18%), by 1.12 eV at most, and only a higher one for 25. It found one for 1 of the 2 that had none.", "In 14 random cases with no spin in the narrower cells, VASP's r²SCAN+rVV10 gave the saddles' heights over their two ends within 0.008 eV of this program's on average (1.0% of their mean size), and 0.04 eV at worst."], "outcome": "The top is a saddle that was converged on DFT's forces, with a negative curvature along its mode. DFT relaxations from its two sides gave the structures before and after it. Those could stop at 0.05 eV/Å, so either may be a shelf and no true minimum. It's the highest point of a path of several stages, not all of which DFT followed.", "top_above_the_reactants_eV": {"covered": {"rev-vdW-DF2": 0.45, "r²SCAN+rVV10": 0.55, "optB88-vdW": 0.45, "RPBE": 0.42, "range": "0.13 eV, 28% of their mean size (0.10 eV without RPBE)"}, "clean": {"rev-vdW-DF2": 0.45, "r²SCAN+rVV10": 0.54, "optB88-vdW": 0.48, "RPBE": 0.49}}, "top_above_the_free_molecule_eV": {"covered": {"rev-vdW-DF2": -3.81, "r²SCAN+rVV10": -4.52, "optB88-vdW": -3.42, "RPBE": 0.48, "range": "5.00 eV, 164% of their mean size (1.10 eV without RPBE)", "signs": "differ, but only by RPBE's"}, "clean": {"rev-vdW-DF2": -5.22, "r²SCAN+rVV10": -5.89, "optB88-vdW": -5.06, "RPBE": -1.39}}, "rise_of_the_top_from_the_clean_face_eV": {"rev-vdW-DF2": 1.41, "r²SCAN+rVV10": 1.37, "optB88-vdW": 1.64, "RPBE": 1.87, "range": "0.50 eV, 32% of their mean size (0.27 eV without RPBE)", "signs": "agree"}, "rates": {"about": "By transition-state theory, at kT/h over the highest in free energy of the top and the two sides, with no tunnelling, diffusion or count of equivalent paths. Where two fragments meet, a constant is per site, and is to be multiplied by both coverages. The adsorbate's atoms vibrate harmonically on a rigid slab, with imaginary modes and those under 50 cm⁻¹ raised to that, which understates the entropy of what is loosely bound. They leave out the layer's own vibrations and the entropy of its arrangements. The products apart have no energy here, so no rise to them is counted.", "°C": [200, 300, 400], "forward": {"rev-vdW-DF2_zero_point_change_to_the_top_eV": -0.02, "rev-vdW-DF2_prefactor_over_the_top_at_300_°C_per_s": "8.2e+12", "log10_rate_constant_per_s": {"rev-vdW-DF2": [8.3, 9.1, 9.7], "r²SCAN+rVV10": [7.3, 8.3, 9.0], "optB88-vdW": [8.3, 9.2, 9.7], "RPBE": [8.6, 9.4, 10.0], "range": [1.3, 1.1, 1.0], "range_without_RPBE": [1.0, 0.9, 0.7]}}, "from_the_gas": {"about": "Of an ideal gas that is trapped at every collision, and then either leaves or takes this step, on 15 sites a nm². It assumes a free way to where the path begins, which may be a ready hole in the layer, so the real chance may be orders of magnitude lower.", "collisions_per_site_and_s_at_10_Pa": [4500.0, 4100.0, 3700.0], "log10_chance_per_collision_if_the_way_in_is_free": {"rev-vdW-DF2": [0.0, 0.0, 0.0], "r²SCAN+rVV10": [0.0, 0.0, 0.0], "optB88-vdW": [0.0, 0.0, 0.0], "RPBE": [-18.1, -17.2, -16.5], "range": [18.1, 17.2, 16.5], "range_without_RPBE": [0.0, 0.0, 0.0]}}}, "in_rev-vdW-DF2": {"apart": {"Ru(Me-amd)2(CO)2*": "Ru to 2 Ru; N to 1 Ru (×3); C to 1 Ru (×2); N to 2 Ru; C to 2 Ru; O to 1 Ru"}, "along_the_path": {"before": {"eV_against_the_top_on_the_structures_mesh": -0.44, "parting_Ru1–C32_Å": 2.02, "bonded": "Ru to 2 Ru; N to 1 Ru (×3); C to 1 Ru (×2); N to 2 Ru; C to 2 Ru; O to 1 Ru"}, "top": {"eV_against_the_top_on_the_structures_mesh": 0.0, "parting_Ru1–C32_Å": 3.09, "bonded": "Ru to 5 Ru; N to 1 Ru (×3); C to 1 Ru (×2); N to 2 Ru; C to 3 Ru"}, "after": {"eV_against_the_top_on_the_structures_mesh": -0.8, "parting_Ru1–C32_Å": 4.53, "bonded": "Ru to 5 Ru; N to 1 Ru (×3); C to 1 Ru (×2); N to 2 Ru; C to 2 Ru"}}, "at_the_top": {"bonds_to_the_slab_Å": {"Ru1–Ru(s)": [2.78, 2.86, 2.88, 3.03, 3.07], "N6–Ru(s)": [2.06], "C7–Ru(s)": [2.13], "N12–Ru(s)": [2.06], "N21–Ru(s)": [2.17], "C22–Ru(s)": [2.22], "N27–Ru(s)": [2.06, 2.16], "C32–Ru(s)": [2.05, 2.06, 2.18]}, "own_bonds_Å": {"Ru1–N6": 2.07, "C2–N6": 1.46, "N6–C7": 1.41, "C7–C8": 1.5, "Ru1–N12": 2.18, "C7–N12": 1.45, "N12–C13": 1.47, "Ru1–N21": 2.18, "C17–N21": 1.47, "N21–C22": 1.44, "C22–C23": 1.51, "C22–N27": 1.38, "N27–C28": 1.47, "C32–O33": 1.21, "Ru1–C34": 1.85, "C34–O35": 1.17}, "bader_charge_e": -0.96, "bader_charges_e": {"Ru1": 0.76, "C2": 0.33, "N6": -1.01, "C7": 0.56, "C8": 0.03, "N12": -0.95, "C13": 0.32, "C17": 0.28, "N21": -0.94, "C22": 0.65, "C23": 0.03, "N27": -1.03, "C28": 0.32, "C32": 0.54, "O33": -1.08, "C34": 0.91, "O35": -1.13}, "work_function_eV": {"the_layer_alone": 5.53, "with_it": 4.16}, "wavenumbers_cm-1": "77i 73 85 92 100 115 117 127 132 160 163 170 175 179 194 207 212 217 228 231 243 256 263 277 303 329 338 346 355 363 372 397 414 439 455 462 466 484 492 508 521 543 544 582 629 734 741 878 920 996 1000 1010 1014 1061 1072 1076 1077 1086 1088 1097 1099 1123 1127 1196 1198 1302 1311 1352 1355 1365 1383 1390 1391 1400 1407 1411 1417 1418 1425 1431 1434 1437 1439 1450 1461 1596 1905 2852 2887 2915 2917 2922 2930 2941 2953 2971 2982 2999 3005 3015 3029 3039 3044 3064 3073", "to_the_nearest_spectators_Å": ["H18–H(l) 2.05", "H9–H(l) 2.27", "H18–H(l) 2.53"], "structure_Å": "Ru1 0.00 0.00 1.26; C2 -0.59 2.84 2.52; H3 -0.70 2.46 3.55; H4 -1.58 2.82 2.04; H5 -0.22 3.88 2.55; N6 0.32 1.98 1.76; C7 1.69 1.87 2.05; C8 2.40 2.76 3.04; H9 2.06 3.79 2.92; H10 3.48 2.74 2.85; H11 2.22 2.44 4.08; N12 2.01 0.45 1.97; C13 2.72 -0.11 3.13; H14 2.95 -1.16 2.95; H15 3.67 0.42 3.28; H16 2.11 -0.02 4.04; C17 1.20 -2.70 1.72; H18 1.34 -3.76 1.48; H19 1.28 -2.57 2.81; H20 2.00 -2.13 1.23; N21 -0.10 -2.18 1.25; C22 -1.15 -2.98 1.80; C23 -0.87 -3.84 3.02; H24 -1.73 -4.48 3.24; H25 -0.67 -3.21 3.90; H26 -0.01 -4.51 2.86; N27 -2.47 -2.63 1.57; C28 -3.52 -2.94 2.54; H29 -4.48 -2.59 2.12; H30 -3.61 -4.02 2.74; H31 -3.33 -2.39 3.48; C32 -3.08 0.19 1.06; O33 -3.10 0.49 2.23; C34 -0.71 -0.27 2.95; O35 -1.00 -0.52 4.05; Ru(s) 0.64 0.55 -1.65; Ru(s) -0.54 -1.76 -0.83; Ru(s) -1.95 0.67 -0.75; Ru(s) 2.58 0.09 0.03; Ru(s) 1.35 2.48 0.05; Ru(s) -1.88 -3.91 -0.08; Ru(s) -3.12 -1.55 -0.06; Ru(s) -4.57 0.89 -0.15; H(l) 0.98 -5.47 0.39; H(l) 1.57 4.19 0.74; H(l) 3.46 -4.13 0.16"}}, "doubts": ["The barrier to getting through the layer from the gas has no estimate here, and may be what limits this step.", "Some of these results are doubtful; see the notes after them."], "notes_on_the_results": {"doubts": ["In rev-vdW-DF2 2 of 6 starts of Ru(Me-amd)2(CO)2* didn't stay as they were. The lowest of those became Ru(Me-amd)(CO)2* + Me-amd*, 0.37 eV below the given state, which may be short-lived.", "In rev-vdW-DF2 1 of 4 starts of Ru(Me-amd)2(CO)2* on the clean face didn't stay as they were. The lowest of those became Ru(Me-amd)(CO)2* + Me-amd*, 0.19 eV below the given state, which may be short-lived."]}, "run_times": ["a search for a fragment's layers with the learned potential PET-MAD (140 atoms): 1,670 s on 16 vCPUs (AMD EPYC).", "anneals by molecular dynamics, and relaxations with a learned potential, and not DFT (120 atoms): 63 s on one shared H100.", "relaxations with a learned potential, and not DFT (120 atoms): 1 s on one shared H100.", "rev-vdW-DF2 relaxation of a slab in our DFT code, 4 runs (120 atoms): 158 to 213 s each on 16 vCPUs (AMD EPYC).", "rev-vdW-DF2 single point on a slab in our DFT code, with a search for lower electronic states, 4 runs (120 to 155 atoms): 68 to 840 s each on 16 vCPUs (AMD EPYC).", "a search for a fragment's poses with the learned potential PET-MAD (135 atoms): 2,408 s on 16 vCPUs (AMD EPYC).", "a search for a step's saddles with the learned potential PET-MAD, 2 runs (135 to 155 atoms): 3,034 to 3,659 s each on 16 vCPUs (AMD EPYC, Intel Xeon).", "a search for a fragment's poses among spectators with the learned potential PET-MAD (155 atoms): 2,841 s on 16 vCPUs (Intel Xeon).", "rev-vdW-DF2 search for a saddle and its ends in our DFT code, with the learned potential PET-MAD choosing the steps (155 atoms): 2,979 s on 16 vCPUs (AMD EPYC).", "r²SCAN+rVV10 single point on a slab in our DFT code, with a search for lower electronic states, 2 runs (120 to 155 atoms): 395 to 721 s each on 16 vCPUs (AMD EPYC, Intel Xeon).", "optB88-vdW single point on a slab in our DFT code, with a search for lower electronic states, 2 runs (120 to 155 atoms): 85 to 130 s each on 16 vCPUs (AMD EPYC, Intel Xeon).", "RPBE single point on a slab in our DFT code, with a search for lower electronic states, 2 runs (120 to 155 atoms): 63 to 101 s each on 16 vCPUs (AMD EPYC, Intel Xeon).", "rev-vdW-DF2 force constants of an adsorbate by finite differences in our DFT code, 6 runs (155 atoms): 1,269 to 4,992 s each on 16 vCPUs (AMD EPYC, Intel Xeon)."]}